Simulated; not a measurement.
{"formula": "LaBi3Ti3O12", "space_group": "Pc", "property": "orbital make-up of the electronic states", "method": {"name": "r²SCAN, with Löwdin's projections of the states", "program": "our DFT code", "known_error": "In our tests on 61 crystals, our DFT code and VASP agreed within 0.05 eV on a centre and 1 point on a share nine times in ten, but another choice of orbitals often changes a share by 10 to 60% of itself, and typically moves a centre by 0.1 eV, or by 0.3 for an early metal's d and 0.7 for a metal's p."}, "notes": ["Our DFT code projects the states on free atoms' orbitals, made orthogonal by Löwdin's method, and our own script averages over energy, so counts and shares are approximate.", "A shell's centre is the mean energy of the middle 80% of its filled states, over all its element's atoms, and its marks are the means around their 10% and 90% points. Its count includes its share of the bonds, so a formally empty shell has one too.", "What a shell has below the lowest energy that is counted, as in the 2s bands of N, O and F, is left out, so its count can be short.", "Energies are from the valence-band top, and states are counted down to −12 eV, or −17 for Bi 6s. A shell may have gaps between its marks, so its centre is a mean and needn't be a level. Weight in a distant band can pull a mark far out, and the centre too.", "The shares of the highest filled and the lowest empty state are means over any states that are degenerate with them. Those within 0.3 eV can differ, since a flatter band nearby can outweigh that state.", "The rest of the states lies in shells that aren't named, such as most elements' outer s, or in no orbital, as between the atoms. Most metals' empty p shells aren't projected on, so their neighbours' counts and shares take in part of that weight.", "The d shell of La is wide enough to take in part of the neighbours' states, so its weight in the filled states can be too high.", "The f shell of La is empty in the free atom, so its count is mixed in from other states, and its weight in the filled states depends much on the projection.", "These states are calculated without spin–orbit coupling, which would split Bi 6p."], "values": {"filled_shells": {"La 5d": {"electrons_per_atom": 1.1, "centre_eV": -2.77, "lower_mark_eV": -4.2, "upper_mark_eV": -1.0}, "La 4f": {"electrons_per_atom": 0.2, "centre_eV": -1.72, "lower_mark_eV": -3.6, "upper_mark_eV": -0.5}, "Bi 6s": {"electrons_per_atom": 1.8, "centre_eV": -8.06, "lower_mark_eV": -9.8, "upper_mark_eV": -0.9}, "Bi 6p": {"electrons_per_atom": 1.3, "centre_eV": -3.53, "lower_mark_eV": -4.9, "upper_mark_eV": -1.3}, "Ti 3d": {"electrons_per_atom": 2.0, "centre_eV": -3.1, "lower_mark_eV": -4.5, "upper_mark_eV": -1.4}, "O 2p": {"electrons_per_atom": 4.9, "centre_eV": -2.33, "lower_mark_eV": -4.4, "upper_mark_eV": -0.7}}, "shares_within_0.3_eV_of_the_valence_band_top_percent": {"O 2p": 83, "Bi 6s": 10, "Ti 3d": 2, "Bi 6p": 2, "La 5d": 1, "the rest": 2}, "shares_within_0.3_eV_of_the_conduction_band_bottom_percent": {"Ti 3d": 91, "O 2p": 5, "La 5d": 1, "La 4f": 1, "Bi 6p": 1, "the rest": 1}, "shares_of_the_highest_filled_state_percent": {"O 2p": 88, "Bi 6s": 7, "Ti 3d": 1, "Bi 6p": 1, "the rest": 3}, "shares_of_the_lowest_empty_state_percent": {"Ti 3d": 95, "La 5d": 2, "La 4f": 1, "O 2p": 1}}, "structure": {"cell": {"a": 16.846, "b": 5.402, "c": 5.427, "beta": 98.96}, "sites": [["La", "2a", 0.0004, 0.2475, -0.0105], ["Bi", "2a", 0.2645, 0.2603, 0.1835], ["Bi", "2a", 0.5552, 0.2296, 0.3373], ["Bi", "2a", 0.7089, 0.2717, 0.917], ["Ti", "2a", 0.129, 0.2508, 0.5686], ["Ti", "2a", 0.388, 0.2464, 0.6951], ["Ti", "2a", 0.8743, 0.2514, 0.4296], ["O", "2a", 0.0153, 0.2063, 0.4981], ["O", "2a", 0.1158, 0.4556, 0.2483], ["O", "2a", 0.141, 0.0432, 0.8481], ["O", "2a", 0.2478, 0.319, 0.5858], ["O", "2a", 0.3533, 0.0283, 0.9398], ["O", "2a", 0.3766, 0.4522, 0.375], ["O", "2a", 0.4922, 0.1967, 0.7401], ["O", "2a", 0.6311, 0.4911, 0.6027], ["O", "2a", 0.6314, 0.0095, 0.1016], ["O", "2a", 0.7688, 0.3006, 0.3683], ["O", "2a", 0.8901, 0.0072, 0.178], ["O", "2a", 0.9074, 0.4961, 0.6953]], "relaxed_in": "r²SCAN", "starting_structure": "a calculated one from the Materials Project"}, "ground_state": {"method": "r²SCAN", "program": "our DFT code", "energy_above_hull_meV_per_atom": 0, "magnetic_order": "none"}, "notes_on_the_results": {"notes": ["The remaining notes are on the crystal's structure and ground state.", "Without spin–orbit coupling, a wide gap in r²SCAN of an oxide of Bi is typically within about 10% of the measured edge of absorption."]}, "run_times": {"this_property": ["Our DFT code, r²SCAN single point with density of states (38 atoms, 75 k-points, 440-point k-mesh for the density of states): 3.9 min on 16 vCPUs (AMD EPYC)."]}}